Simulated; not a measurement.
{"material": "K(110) on Sn-ended CaSnO₃(010) (orthorhombic perovskite structure)", "family": "metal films on ceramics with which they would react", "design": {"metal": "K(110)", "substrate": "CaSnO3(010):Sn"}, "interface": "K(110) on Sn-ended CaSnO₃(010) (orthorhombic perovskite structure)", "metal_structure": "bcc", "model": "A clean film on a clean face, at 0 K. It is strained to a common cell with at least six of its atoms to a layer, and never to a smaller one or a multiple of that, even where the two lattices match, so it usually meets the face at many different sites. The work of adhesion is the work to part them, or twice the metal's surface energy if that is less. The contact angle follows from it by the Young–Dupré equation.", "method": "r²SCAN+rVV10 with PAW at 450 eV, in the DFT code. The learned potential PET-MAD searched for the face's reconstruction and the film's placing, and DFT relaxed the lowest that it found, with the ceramic's lower half held and the film's outer layers rigid. There is no dipole correction. Each material's crystal and surface energy, and an insulator's band edges, were calculated once beforehand, and aren't among this design's timed runs.", "check_against_measurements": {"summary": "This method failed its check. On 45 pairs that would react, changes in the work of adhesion were 1.3 J/m² from those of liquid drops, mostly read at second hand, where 0.45 was allowed and predicting none gives 0.94. Under half of the large changes had the right sign. The drops' works were divided by 0.78, for temperature. A real drop lies on the products of its reaction, while this film lies on the unreacted crystal. The angle was not scored, and the height and any barrier are unchecked.", "properties": {}}, "warnings": ["This face's ending names its highest atoms, or an ionic crystal's highest cation, which needn't make up its whole outer plane.", "A barrier below about 1 eV may be no barrier at all, since r²SCAN's Fermi level stops near its own conduction edge, which lies up to 0.8 eV below HSE06's."], "caution": "Some of these results are doubtful; see the notes after them.", "work_of_adhesion_J_per_m2": 0.26, "work_to_part_J_per_m2": 1.26, "work_to_part_before_sides_relax_J_per_m2": 1.5, "work_to_part_by_PET_MAD_J_per_m2": 1.23, "given_back_as_sides_relax_J_per_m2": {"film": 0.11, "ceramic": 0.14}, "contact_angle_degrees": 0, "metal_surface_energy_J_per_m2": 0.13, "ceramic_surface_energy_mean_of_both_faces_J_per_m2": 1.57, "first_layer_above_highest_ceramic_atom_angstrom": 1.56, "first_layer_to_nearest_ceramic_atom": {"K–Ca": {"least_angstrom": 4.16, "mean_angstrom": 4.19, "film_atoms": 6, "film_atoms_near_the_least": 6, "near_means_within_angstrom": 0.35}, "K–O": {"least_angstrom": 2.46, "mean_angstrom": 2.51, "film_atoms": 6, "film_atoms_near_the_least": 6, "near_means_within_angstrom": 0.35}, "K–Sn": {"least_angstrom": 3.35, "mean_angstrom": 3.43, "film_atoms": 6, "film_atoms_near_the_least": 6, "near_means_within_angstrom": 0.35}}, "in_the_top_angstrom_of_a_cell_of_the_bare_face": "4 O and 2 Sn", "area_angstrom2": 124.7, "film_principal_strains": [0.037, 0.0084], "angle_as_laid_between_film_shortest_in_plane_bond_and_face_shortest_repeat_degrees": 54.0, "k_mesh": [5, 1, 1], "electron_barrier_with_HSE06_edges_eV": 0.37, "ceramic_HSE06_gap_on_its_mesh_eV": 4.28, "barrier_range_over_the_middle_atoms_eV": 0.19, "barrier_definition": "The bulk's HSE06 conduction edge, lined up on the electrostatic potential at the slab's middle atoms, less the slab's r²SCAN+rVV10 Fermi level. The range is the span of those atoms' line-ups. That span is between single sites of a thin, relaxed slab, and isn't the mean's error. In 173 test designs the innermost atoms alone moved the mean by at most about 0.25 eV.", "bulk_HSE06_and_r2SCAN_edges_seconds_on_16_CPUs": 194, "crystals": ["CaSnO₃ is indexed in Pnma, with a = 5.670 Å, b = 7.870 Å, c = 5.498 Å, as DFT relaxed it. It started from the Crystallography Open Database's entry 9015404, which PET-MAD relaxed first."], "structure_relaxed_by_PET_MAD": {"cell_angstrom": [[5.498, 0.0, 0.0], [0.0, 22.681, 0.0], [0.0, 0.0, 38.704]], "elements": ["Ca", "Ca", "Ca", "Ca", "Ca", "Ca", "Ca", "Ca", "O", "O", "O", "O", "O", "O", "O", "O", "O", "O", "O", "O", "O", "O", "O", "O", "Sn", "Sn", "Sn", "Sn", "Sn", "Sn", "Sn", "Sn", "O", "O", "O", "O", "O", "O", "O", "O", "Ca", "Ca", "Ca", "Ca", "Ca", "Ca", "Ca", "Ca", "O", "O", "O", "O", "O", "O", "O", "O", "O", "O", "O", "O", "O", "O", "O", "O", "Sn", "Sn", "Sn", "Sn", "Sn", "Sn", "Sn", "Sn", "O", "O", "O", "O", "O", "O", "O", "O", "Ca", "Ca", "Ca", "Ca", "Ca", "Ca", "Ca", "Ca", "O", "O", "O", "O", "O", "O", "O", "O", "O", "O", "O", "O", "O", "O", "O", "O", "Sn", "Sn", "Sn", "Sn", "Sn", "Sn", "Sn", "Sn", "O", "O", "O", "O", "O", "O", "O", "O", "Ca", "Ca", "Ca", "Ca", "Ca", "Ca", "Ca", "Ca", "O", "O", "O", "O", "O", "O", "O", "O", "O", "O", "O", "O", "O", "O", "O", "O", "Sn", "Sn", "Sn", "Sn", "Sn", "Sn", "Sn", "Sn", "O", "O", "O", "O", "O", "O", "O", "O", "K", "K", "K", "K", "K", "K", "K", "K", "K", "K", "K", "K", "K", "K", "K", "K", "K", "K", "K", "K", "K", "K", "K", "K"], "positions_angstrom": [[2.871, 0.36, 5.681], [2.871, 6.03, 5.681], [2.871, 11.7, 5.681], [2.871, 17.37, 5.681], [5.37, 3.195, 5.681], [5.37, 8.865, 5.681], [5.37, 14.535, 5.681], [5.37, 20.206, 5.681], [3.223, 2.606, 5.5], [3.223, 8.276, 5.5], [3.223, 13.946, 5.5], [3.223, 19.616, 5.5], [5.018, 5.441, 5.5], [5.018, 11.111, 5.5], [5.018, 16.782, 5.5], [5.018, 22.452, 5.5], [1.713, 4.588, 7.066], [1.713, 10.258, 7.066], [1.713, 15.929, 7.066], [1.713, 21.599, 7.066], [1.03, 1.754, 7.066], [1.03, 7.424, 7.066], [1.03, 13.094, 7.066], [1.03, 18.764, 7.066], [2.73, 2.85, 7.451], [2.73, 8.521, 7.451], [2.73, 14.191, 7.451], [2.73, 19.861, 7.451], [0.014, 0.015, 7.451], [0.014, 5.686, 7.451], [0.014, 11.356, 7.451], [0.014, 17.026, 7.451], [3.796, 1.109, 7.883], [3.796, 6.779, 7.883], [3.796, 12.45, 7.883], [3.796, 18.12, 7.883], [4.446, 3.944, 7.883], [4.446, 9.614, 7.883], [4.446, 15.285, 7.883], [4.446, 20.955, 7.883], [2.822, 5.36, 9.44], [2.822, 11.03, 9.44], [2.822, 16.701, 9.44], [2.822, 22.371, 9.44], [5.422, 2.525, 9.439], [5.422, 8.195, 9.439], [5.422, 13.866, 9.439], [5.422, 19.536, 9.439], [2.181, 3.057, 9.436], [2.181, 8.728, 9.436], [2.181, 14.398, 9.436], [2.181, 20.068, 9.436], [0.565, 0.222, 9.436], [0.565, 5.892, 9.436], [0.565, 11.563, 9.436], [0.565, 17.233, 9.436], [4.416, 3.97, 10.986], [4.416, 9.64, 10.986], [4.416, 15.31, 10.986], [4.416, 20.981, 10.986], [3.829, 1.135, 10.986], [3.829, 6.805, 10.986], [3.829, 12.475, 10.986], [3.829, 18.146, 10.986], [0.001, 22.681, 11.4], [0.001, 5.67, 11.4], [0.001, 11.34, 11.4], [0.001, 17.01, 11.4], [2.747, 2.834, 11.4], [2.747, 8.505, 11.4], [2.747, 14.175, 11.4], [2.747, 19.845, 11.4], [1.084, 1.697, 11.836], [1.084, 7.367, 11.836], [1.084, 13.038, 11.836], [1.084, 18.708, 11.836], [1.665, 4.532, 11.836], [1.665, 10.203, 11.836], [1.665, 15.873, 11.836], [1.665, 21.543, 11.836], [2.666, 0.319, 13.33], [2.675, 5.972, 13.343], [2.67, 11.638, 13.35], [2.664, 17.317, 13.334], [0.087, 3.145, 13.345], [0.083, 8.804, 13.352], [0.076, 14.473, 13.336], [0.077, 20.158, 13.32], [3.328, 2.643, 13.404], [3.318, 8.3, 13.42], [3.318, 13.955, 13.408], [3.329, 19.63, 13.39], [4.936, 5.471, 13.419], [4.932, 11.124, 13.418], [4.911, 16.786, 13.392], [4.913, 22.476, 13.39], [1.687, 4.567, 14.955], [1.679, 10.236, 14.982], [1.659, 15.898, 14.935], [1.662, 21.566, 14.901], [1.091, 1.726, 14.94], [1.084, 7.4, 14.975], [1.072, 13.067, 14.956], [1.068, 18.739, 14.919], [2.754, 2.863, 15.364], [2.749, 8.528, 15.386], [2.733, 14.203, 15.36], [2.731, 19.874, 15.327], [5.505, 0.023, 15.328], [5.521, 5.69, 15.383], [5.507, 11.367, 15.381], [5.493, 17.038, 15.331], [3.883, 1.206, 15.851], [3.892, 6.882, 15.912], [3.87, 12.552, 15.891], [3.855, 18.218, 15.841], [4.392, 4.041, 15.897], [4.38, 9.716, 15.91], [4.362, 15.39, 15.87], [4.36, 21.056, 15.85], [2.92, 5.376, 17.388], [2.887, 11.072, 17.379], [2.866, 16.749, 17.333], [2.892, 22.402, 17.319], [5.388, 2.528, 17.377], [5.37, 8.218, 17.384], [5.348, 13.918, 17.346], [5.346, 19.57, 17.316], [2.146, 3.065, 17.362], [2.13, 8.737, 17.392], [2.113, 14.434, 17.362], [2.109, 20.1, 17.318], [0.631, 0.177, 17.303], [0.653, 5.884, 17.394], [0.629, 11.613, 17.392], [0.613, 17.264, 17.309], [4.318, 3.993, 19.016], [4.333, 9.723, 19.012], [4.342, 15.397, 18.98], [4.322, 20.999, 18.995], [3.948, 1.148, 18.891], [3.978, 6.863, 19.031], [3.9, 12.581, 19.01], [3.898, 18.234, 18.906], [0.102, 22.59, 19.23], [0.125, 5.577, 19.336], [0.088, 11.362, 19.335], [0.076, 17.017, 19.236], [2.679, 2.712, 19.295], [2.681, 8.471, 19.33], [2.639, 14.217, 19.31], [2.614, 19.804, 19.248], [1.074, 1.575, 19.76], [1.242, 7.171, 20.016], [1.168, 12.983, 20.046], [1.043, 18.684, 19.824], [1.588, 4.296, 20.04], [1.568, 10.085, 19.991], [1.59, 15.865, 19.918], [1.596, 21.42, 19.974], [2.792, 11.604, 21.588], [5.442, 8.7, 21.499], [5.322, 20.081, 21.482], [5.486, 14.66, 21.604], [2.844, 28.49, 21.588], [5.458, 25.477, 21.585], [5.616, 12.388, 25.753], [2.88, 8.664, 25.59], [5.696, 20.018, 26.009], [2.883, 16.181, 25.612], [5.63, 27.632, 25.755], [2.883, 23.84, 25.578], [2.911, 12.398, 29.455], [5.66, 8.618, 29.455], [2.911, 19.959, 29.455], [5.66, 16.178, 29.455], [2.911, 27.519, 29.455], [5.66, 23.739, 29.455], [5.66, 12.398, 33.204], [2.911, 8.618, 33.204], [5.66, 19.959, 33.204], [2.911, 16.179, 33.204], [5.66, 27.519, 33.204], [2.911, 23.739, 33.204]]}, "structure_relaxed_by_DFT": {"cell_angstrom": [[5.498, 0.0, 0.0], [0.0, 22.681, 0.0], [0.0, 0.0, 38.704]], "elements": ["Ca", "Ca", "Ca", "Ca", "Ca", "Ca", "Ca", "Ca", "O", "O", "O", "O", "O", "O", "O", "O", "O", "O", "O", "O", "O", "O", "O", "O", "Sn", "Sn", "Sn", "Sn", "Sn", "Sn", "Sn", "Sn", "O", "O", "O", "O", "O", "O", "O", "O", "Ca", "Ca", "Ca", "Ca", "Ca", "Ca", "Ca", "Ca", "O", "O", "O", "O", "O", "O", "O", "O", "O", "O", "O", "O", "O", "O", "O", "O", "Sn", "Sn", "Sn", "Sn", "Sn", "Sn", "Sn", "Sn", "O", "O", "O", "O", "O", "O", "O", "O", "Ca", "Ca", "Ca", "Ca", "Ca", "Ca", "Ca", "Ca", "O", "O", "O", "O", "O", "O", "O", "O", "O", "O", "O", "O", "O", "O", "O", "O", "Sn", "Sn", "Sn", "Sn", "Sn", "Sn", "Sn", "Sn", "O", "O", "O", "O", "O", "O", "O", "O", "Ca", "Ca", "Ca", "Ca", "Ca", "Ca", "Ca", "Ca", "O", "O", "O", "O", "O", "O", "O", "O", "O", "O", "O", "O", "O", "O", "O", "O", "Sn", "Sn", "Sn", "Sn", "Sn", "Sn", "Sn", "Sn", "O", "O", "O", "O", "O", "O", "O", "O", "K", "K", "K", "K", "K", "K", "K", "K", "K", "K", "K", "K", "K", "K", "K", "K", "K", "K", "K", "K", "K", "K", "K", "K"], "positions_angstrom": [[2.871, 0.36, 5.681], [2.871, 6.03, 5.681], [2.871, 11.7, 5.681], [2.871, 17.37, 5.681], [5.37, 3.195, 5.681], [5.37, 8.865, 5.681], [5.37, 14.535, 5.681], [5.37, 20.206, 5.681], [3.223, 2.606, 5.5], [3.223, 8.276, 5.5], [3.223, 13.946, 5.5], [3.223, 19.616, 5.5], [5.018, 5.441, 5.5], [5.018, 11.111, 5.5], [5.018, 16.782, 5.5], [5.018, 22.452, 5.5], [1.713, 4.588, 7.066], [1.713, 10.258, 7.066], [1.713, 15.929, 7.066], [1.713, 21.599, 7.066], [1.03, 1.754, 7.066], [1.03, 7.424, 7.066], [1.03, 13.094, 7.066], [1.03, 18.764, 7.066], [2.73, 2.85, 7.451], [2.73, 8.521, 7.451], [2.73, 14.191, 7.451], [2.73, 19.861, 7.451], [0.014, 0.015, 7.451], [0.014, 5.686, 7.451], [0.014, 11.356, 7.451], [0.014, 17.026, 7.451], [3.796, 1.109, 7.883], [3.796, 6.779, 7.883], [3.796, 12.45, 7.883], [3.796, 18.12, 7.883], [4.446, 3.944, 7.883], [4.446, 9.614, 7.883], [4.446, 15.285, 7.883], [4.446, 20.955, 7.883], [2.822, 5.36, 9.44], [2.822, 11.03, 9.44], [2.822, 16.701, 9.44], [2.822, 22.371, 9.44], [5.422, 2.525, 9.439], [5.422, 8.195, 9.439], [5.422, 13.866, 9.439], [5.422, 19.536, 9.439], [2.181, 3.057, 9.436], [2.181, 8.728, 9.436], [2.181, 14.398, 9.436], [2.181, 20.068, 9.436], [0.565, 0.222, 9.436], [0.565, 5.892, 9.436], [0.565, 11.563, 9.436], [0.565, 17.233, 9.436], [4.416, 3.97, 10.986], [4.416, 9.64, 10.986], [4.416, 15.31, 10.986], [4.416, 20.981, 10.986], [3.829, 1.135, 10.986], [3.829, 6.805, 10.986], [3.829, 12.475, 10.986], [3.829, 18.146, 10.986], [0.001, 22.681, 11.4], [0.001, 5.67, 11.4], [0.001, 11.34, 11.4], [0.001, 17.01, 11.4], [2.747, 2.834, 11.4], [2.747, 8.505, 11.4], [2.747, 14.175, 11.4], [2.747, 19.845, 11.4], [1.084, 1.697, 11.836], [1.084, 7.367, 11.836], [1.084, 13.038, 11.836], [1.084, 18.708, 11.836], [1.665, 4.532, 11.836], [1.665, 10.203, 11.836], [1.665, 15.873, 11.836], [1.665, 21.543, 11.836], [2.668, 0.318, 13.36], [2.674, 5.98, 13.369], [2.671, 11.644, 13.376], [2.666, 17.321, 13.364], [0.084, 3.151, 13.369], [0.082, 8.812, 13.38], [0.073, 14.477, 13.365], [0.074, 20.158, 13.352], [3.33, 2.629, 13.371], [3.321, 8.294, 13.384], [3.319, 13.951, 13.376], [3.328, 19.625, 13.362], [4.929, 5.463, 13.382], [4.928, 11.123, 13.383], [4.91, 16.782, 13.361], [4.91, 22.465, 13.359], [1.663, 4.527, 14.885], [1.658, 10.198, 14.914], [1.644, 15.864, 14.878], [1.647, 21.533, 14.853], [1.1, 1.692, 14.878], [1.101, 7.36, 14.911], [1.088, 13.032, 14.898], [1.084, 18.705, 14.863], [2.745, 2.843, 15.339], [2.743, 8.511, 15.361], [2.728, 14.185, 15.343], [2.728, 19.855, 15.319], [5.506, 0.006, 15.311], [5.522, 5.67, 15.358], [5.51, 11.349, 15.359], [5.496, 17.024, 15.313], [3.856, 1.163, 15.781], [3.873, 6.839, 15.827], [3.851, 12.51, 15.813], [3.837, 18.174, 15.769], [4.4, 4.001, 15.817], [4.396, 9.673, 15.821], [4.38, 15.347, 15.796], [4.38, 21.015, 15.784], [2.914, 5.36, 17.361], [2.883, 11.05, 17.358], [2.862, 16.724, 17.313], [2.886, 22.37, 17.31], [5.381, 2.517, 17.362], [5.369, 8.196, 17.356], [5.344, 13.891, 17.335], [5.353, 19.559, 17.325], [2.138, 3.059, 17.299], [2.129, 8.721, 17.331], [2.111, 14.419, 17.312], [2.118, 20.087, 17.281], [0.628, 0.178, 17.256], [0.646, 5.864, 17.334], [0.626, 11.591, 17.333], [0.615, 17.255, 17.256], [4.311, 3.993, 18.916], [4.33, 9.713, 18.872], [4.331, 15.402, 18.878], [4.313, 21.016, 18.908], [3.931, 1.152, 18.817], [3.963, 6.856, 18.901], [3.903, 12.575, 18.889], [3.888, 18.221, 18.817], [0.084, 22.596, 19.194], [0.1, 5.578, 19.291], [0.062, 11.343, 19.289], [0.055, 17.02, 19.19], [2.674, 2.71, 19.242], [2.697, 8.464, 19.282], [2.653, 14.212, 19.276], [2.631, 19.796, 19.239], [1.043, 1.605, 19.674], [1.226, 7.181, 19.922], [1.163, 12.969, 19.951], [1.001, 18.71, 19.727], [1.594, 4.308, 19.95], [1.57, 10.08, 19.896], [1.564, 15.86, 19.837], [1.587, 21.439, 19.89], [2.769, 11.603, 21.517], [5.49, 8.7, 21.49], [5.423, 20.108, 21.497], [5.493, 14.618, 21.519], [2.813, 28.506, 21.522], [5.458, 25.527, 21.505], [5.626, 12.375, 25.705], [2.886, 8.656, 25.622], [5.662, 19.995, 25.917], [2.863, 16.208, 25.437], [5.633, 27.641, 25.686], [2.865, 23.806, 25.406], [2.906, 12.4, 29.436], [5.654, 8.62, 29.436], [2.906, 19.96, 29.436], [5.654, 16.18, 29.436], [2.906, 27.521, 29.436], [5.654, 23.741, 29.436], [5.654, 12.4, 33.184], [2.906, 8.62, 33.184], [5.654, 19.96, 33.184], [2.906, 16.18, 33.184], [5.654, 27.521, 33.184], [2.906, 23.741, 33.184]]}, "work_of_adhesion_is_capped": "The calculated work to part is larger than the metal's own work of cohesion, so the work of adhesion is the latter. The work to part is the interface's, and a margin of under about 0.1 J/m² doesn't settle which would break first.", "notes_on_the_results": {"warnings": ["The first layer's atoms have moved sideways against one another by 1.5 Å in rms, so that layer has turned or rearranged under the rest of the film, and the results are for that structure. In PET-MAD this placing takes 1.23 J/m² to part, against a median of 1.22 for all 16.", "The ceramic's top, from which the height is taken, is at its highest O, and 0.28 Å above the bare face's. Of the atoms in its outer 1 Å, 6 of 16 O have risen by 0.17 to 0.28 Å and 2 of 16 O have sunk by 0.10 Å. The rest have kept their heights within 0.1 Å.", "By PET-MAD's energies of known phases, these two would react, by 0.27 eV an atom. This is their contact before any new phase has grown."]}, "run_times": ["search of a film's placings with PET-MAD (184 atoms): 157 s on 16 vCPUs (AMD EPYC).", "r²SCAN+rVV10 relaxation of a slab, 5 runs (24 to 184 atoms): 39 to 993 s each on 16 vCPUs (Intel Xeon).", "r²SCAN+rVV10 levels of a slab (184 atoms): 173 s on 16 vCPUs (Intel Xeon)."]}